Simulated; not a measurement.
{"formula": "LiAg(NO3)2", "space_group": "C2/c", "property": "electric field gradients and quadrupole couplings", "method": {"name": "r²SCAN", "program": "dft", "known_error": "In our tests on 74 crystals, 83 quadrupole couplings of various elements lay typically 10% from the measured ones, and within 25% four times in five, though small ones can be far off."}, "notes": ["The gradients are for atoms at rest. Vzz is the tensor's principal value of largest size. A coupling is the size of eQVzz/h, for the isotope's tabulated quadrupole moment Q (Stone, IAEA, INDC(NDS)-0833, 2021). A site's number counts its element's sites in the structure's order.", "The remaining notes are on the crystal's structure and ground state.", "r²SCAN puts Cu's and Ag's filled d levels too high, so such a compound's gap is typically 0.8 to 1.5 eV too narrow, and can close."], "caution": "Some of these results are doubtful; see the notes after them.", "structure": {"cell": {"a": 8.199, "b": 9.785, "c": 5.987, "beta": 104.67}, "sites": [["Li", "4e", 0, 0.096, 0.25], ["Ag", "4e", 0, 0.6399, 0.25], ["N", "8f", 0.2505, 0.1365, 0.7414], ["O", "8f", 0.1193, 0.0827, 0.6172], ["O", "8f", 0.1396, 0.4367, 0.1327], ["O", "8f", 0.2309, 0.2359, 0.2567]], "relaxed_in": "r²SCAN", "starting_structure": "a calculated one from the Alexandria database"}, "values": {"sites": {"Li": {"Vzz_1e21_V_per_m2": -0.033, "asymmetry": 0.24, "isotope": "7Li", "quadrupole_coupling_size_MHz": 0.032, "highest_NQR_line_MHz": 0.016}, "Ag": {"Vzz_1e21_V_per_m2": 4.01, "asymmetry": 0.87}, "N": {"Vzz_1e21_V_per_m2": -0.93, "asymmetry": 0.16, "Vzz_axis": "at 85° to its shortest bond (to O)", "isotope": "14N", "quadrupole_coupling_size_MHz": 0.462, "highest_NQR_line_MHz": 0.365}, "O1": {"Vzz_1e21_V_per_m2": 22.0, "asymmetry": 0.74, "isotope": "17O", "quadrupole_coupling_size_MHz": 13.6, "highest_NQR_line_MHz": 3.76}, "O2": {"Vzz_1e21_V_per_m2": 21.0, "asymmetry": 0.91, "isotope": "17O", "quadrupole_coupling_size_MHz": 13.0, "highest_NQR_line_MHz": 3.49}, "O3": {"Vzz_1e21_V_per_m2": 21.6, "asymmetry": 0.8, "isotope": "17O", "quadrupole_coupling_size_MHz": 13.4, "highest_NQR_line_MHz": 3.66}}}, "ground_state": {"method": "r²SCAN", "program": "dft", "energy_above_hull_meV_per_atom": 35, "magnetic_order": "none"}, "notes_on_the_results": {"notes": ["By Löwdin's projections, N's p orbital along the axis of Vzz holds 1.16 electrons, and the two across it 0.98 each on average. These counts move charge from anions to cations, so they compare only between sites with like neighbours, and to about 0.03 electron. In our tests an imbalance of under 0.2 electron followed the gradient poorly.", "Where the asymmetry is near 1, Vzz's sign and axis say little."]}, "run_times": {"this_property": ["r²SCAN single point with electric field gradients (20 atoms, 200 k-points): 6 s on 16 vCPUs (Intel Xeon).", "r²SCAN single point (20 atoms, 200 k-points): 11 s on 16 vCPUs (Intel Xeon).", "Together these used 4.5 vCPU-minutes."]}}